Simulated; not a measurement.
{"fragment": "(CH3)3CNH2", "formula": "C4H11N", "face": "Mo₅Si₃(110)", "about": "Part of a network of reactions for the thermal atomic layer deposition of Mo5Si3 on itself. The slab was cut from the crystal at rev-vdW-DF2's lattice (a = 9.661, c = 4.905 Å), and is 6.8 Å thick, with its lowest 39% of atoms held and Si outermost. In rev-vdW-DF2 it had the lowest surface energy of 18 endings of 3 low-index faces that aren't polar, each in its smallest cell, at chemical potentials midway between those of the film's equilibria with its two neighbouring solids. In rev-vdW-DF2's tests of this slab with Cl, CO and an adatom, a finer k-mesh than the energies' moved an energy of adsorption by up to 0.01 eV (0.7%), a wider cell (where the site was the same) by 0.010 eV (0.5%), and more held layers by 0.11 eV (5.8%), where the percentages are of those energies' mean size.", "method": "Plane-wave PAW DFT. rev-vdW-DF2 made the structures and vibrations, from starts that learned potentials proposed, and r²SCAN+rVV10, optB88-vdW and RPBE are single points on those structures. optB88-vdW is close kin to rev-vdW-DF2, so their agreement shows little, and RPBE has no dispersion, so it binds large fragments too weakly. A star marks what is adsorbed. Each fragment is alone in its cell on a clean face, where a film that grows is crowded and rough. Energies are electronic, with no zero-point energy unless they say so. The slab is Mo30Si24, with its lowest 21 atoms held, in a cell of 1.01 nm² by 25 Å, with a dipole correction. Its k-mesh is 2×2 shifted for structures and 3×3 for energies, which are extrapolated from a Gaussian smearing of 0.2 eV. Each energy had a search for lower electronic states. rev-vdW-DF2's also tested for a magnet, and the other methods have spin only where it found one. Free molecules and solids were relaxed in rev-vdW-DF2 too, in cells and meshes of their own, and each method has one cutoff for them and the slab. Atoms count as bonded within 1.22 times the sum of their covalent radii plus 0.1 Å, and hollows of different stacking aren't told apart. Wavenumbers are with the slab held still, so by the reduced mass the stretch of a bond to one of its atoms is too low, by up to about half where that atom is much the lighter.", "search": "The learned potential PET-MAD relaxed 112 starts, which were made by docking it at random sites. It then tried 96 changes to the lowest. Another learned potential relaxed 144 more starts. DFT relaxed 5 of the proposed structures.", "known_errors": ["Against 9 binding energies of H, O and small molecules on Ru, Rh and Ir, derived from measurements, the mean absolute error was 0.33 eV (29% of the mean size) in rev-vdW-DF2, 0.49 (43%) in r²SCAN+rVV10, 0.33 (29%) in optB88-vdW and 0.29 (25%) in RPBE. In rev-vdW-DF2, all of them were too strong. RPBE's error is mostly that of NH₃ and two alkanes, which it binds too weakly or not at all. In rev-vdW-DF2, 7 differences between them of over 0.2 eV (0.61 on average) were 25% off, and 100% had the right sign. So rev-vdW-DF2 missed our pass mark (0.2 eV and 25%, with differences under 50% off and 85% right in sign). Trends between faces are barely tested. No measured case had a halogen, a precursor or a large ligand, or was on Mo or a compound.", "A random 75 early fragments were searched again, about three times as hard and from another seed. In rev-vdW-DF2 that found a state over 0.1 eV lower (3% of a mean formation energy) in 6 of them, by at most 0.8 eV. The larger ones among them had had about 50 to 65 starts on PET-MAD, where later ones have 112."], "adsorption_energy_eV": {"reaction": "(CH3)3CNH2(g) → (CH3)3CNH2*", "rev-vdW-DF2": -1.04, "r²SCAN+rVV10": -1.12, "optB88-vdW": -1.11, "RPBE": -0.05, "range": "1.07 eV, 129% of their mean size (0.08 eV without RPBE)", "signs": "agree"}, "formation_energy_eV": {"reaction": "4 CH4(g) + NH3(g) → (CH3)3CNH2* + 4 H2(g)", "rev-vdW-DF2": 1.56, "r²SCAN+rVV10": 1.81, "optB88-vdW": 1.49, "RPBE": 3.27, "range": "1.78 eV, 88% of their mean size (0.32 eV without RPBE)", "signs": "agree"}, "desorption": {"about": "Whole, by detailed balance with an ideal gas, assuming that every collision sticks with no barrier, on 15 sites a nm². It may react sooner. The adsorbate's atoms vibrate harmonically on a rigid slab, with imaginary modes and those under 50 cm⁻¹ raised to that, which understates the entropy of what is loosely bound.", "°C": [200, 300, 400], "rev-vdW-DF2_zero_point_change_on_adsorbing_eV": 0.06, "free_energy_of_adsorption_at_10_Pa_eV": {"rev-vdW-DF2": [0.31, 0.57, 0.84], "r²SCAN+rVV10": [0.22, 0.49, 0.75], "optB88-vdW": [0.23, 0.5, 0.76]}, "log10_rate_constant_per_s": {"rev-vdW-DF2": [7.3, 9.0, 10.2], "r²SCAN+rVV10": [6.4, 8.2, 9.5], "optB88-vdW": [6.5, 8.3, 9.6], "range": [0.9, 0.8, 0.7]}, "unbound_at_this_structure_or_too_weakly_bound_for_a_rate_in": ["RPBE"]}, "in_rev-vdW-DF2": {"bonded": "N to 1 Mo", "bonds_to_the_slab_Å": {"N14–Mo(s)": [2.36]}, "own_bonds_Å": {"C1–C5": 1.54, "C5–C6": 1.53, "C5–C10": 1.52, "C5–N14": 1.52}, "bader_charge_e": 0.04, "bader_charges_e": {"C1": 0.01, "C5": 0.31, "C6": 0.01, "C10": 0.01, "N14": -0.99}, "work_function_eV": {"clean": 4.92, "with_it": 3.92}, "d_band_centre_of_the_bonded_atoms_when_clean_eV": -0.32, "largest_move_of_a_slab_atom_Å": 0.25, "wavenumbers_cm-1": "53 61 66 126 135 180 230 279 292 325 356 395 433 509 563 727 852 906 917 932 991 1007 1102 1123 1174 1250 1308 1350 1353 1380 1419 1424 1425 1440 1456 1457 1539 2927 2929 2935 2995 2997 3001 3008 3010 3016 3218 3322", "poses_and_their_eV_above_it_on_the_structures_mesh": [["N to 1 Mo", 0.0], ["N to 1 Si", 0.15]], "structure_Å": "C1 0.00 0.00 3.77; H2 0.89 -0.63 3.92; H3 -0.29 0.42 4.74; H4 -0.82 -0.65 3.41; C5 0.28 1.13 2.76; C6 1.43 2.00 3.26; H7 1.62 2.84 2.59; H8 2.36 1.41 3.36; H9 1.18 2.40 4.26; C10 -0.99 1.96 2.54; H11 -0.81 2.77 1.82; H12 -1.31 2.40 3.50; H13 -1.81 1.33 2.16; N14 0.67 0.46 1.46; H15 1.57 -0.02 1.62; H16 0.00 -0.31 1.33; Mo(s) 0.96 1.21 -0.76"}, "run_times": ["a search for a fragment's poses with the learned potential PET-MAD (70 atoms): 659 s on 16 vCPUs (Intel Xeon).", "relaxations with a learned potential, and not DFT (70 atoms): 23 s on one shared H100.", "rev-vdW-DF2 relaxation of a slab, 6 runs (54 to 70 atoms): 20 to 533 s each on 16 vCPUs (AMD EPYC, Intel Xeon).", "rev-vdW-DF2 single point on a slab, with a search for lower electronic states, 3 runs (54 to 70 atoms): 17 to 140 s each on 16 vCPUs (AMD EPYC, Intel Xeon).", "r²SCAN+rVV10 single point on a slab, with a search for lower electronic states, 2 runs (54 to 70 atoms): 51 to 103 s each on 16 vCPUs (AMD EPYC).", "optB88-vdW single point on a slab, with a search for lower electronic states, 2 runs (54 to 70 atoms): 41 to 75 s each on 16 vCPUs (Intel Xeon).", "RPBE single point on a slab, with a search for lower electronic states, 2 runs (54 to 70 atoms): 41 to 42 s each on 16 vCPUs (Intel Xeon).", "rev-vdW-DF2 force constants of an adsorbate by finite differences in the DFT code, 3 runs (70 atoms): 471 to 621 s each on 16 vCPUs (Intel Xeon)."]}